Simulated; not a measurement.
{"formula": "RbPb2YF8", "space_group": "Pmmm", "property": "refractive index and optical absorption", "method": {"name": "r²SCAN by independent particles, moved to HSE06's gap, without excitons, local fields, phonons or spin–orbit coupling", "program": "dft", "known_error": "In our tests on 54 crystals with direct gaps over 1.2 eV, it missed the refractive index measured below the gap by 3% on average, while Abbe numbers were about a quarter too high, and absorption near the edge was often only half the measured."}, "notes": ["If p, d or f levels of Pb form a band edge, spin–orbit coupling mixes them, which can brighten a weak or forbidden transition, though not one that parity forbids, and can shrink the spread between polarisations.", "The onsets share the error of HSE06's gap. In our tests on ten halides of Tl or Pb, HSE06 without spin–orbit coupling missed the measured gap by 0.3 eV on average, either way.", "In our tests on five halides of Tl or Pb, HSE06's gap with the coupling was 0.4 to 1.0 eV narrower than the measured one.", "Coordinates of k are in the reciprocal axes of the conventional cell.", "The remaining notes are on the crystal's structure and ground state.", "The gap of a halide in r²SCAN is typically 25 to 35% too narrow, by our tests.", "With spin–orbit coupling a gap in r²SCAN is usually too narrow, so it needn't be nearer the real one than the gap without."], "caution": "Some of these results are doubtful; see the notes after them.", "values": {"refractive_index_at_long_wavelengths": 1.65, "electronic_permittivity": 2.73, "refractive_index_at_589_nm": 1.67, "refractive_index_at_589_nm_by_polarisation": {"along a": 1.67, "along b": 1.67, "along c": 1.68}, "birefringence_at_long_wavelengths": 0.016, "birefringence_at_589_nm": 0.017, "abbe_number": 46, "onset_of_direct_absorption_at_1_per_μm_eV": 6.21, "onset_above_band_gap_eV": 0.52, "onset_of_direct_absorption_at_10_per_μm_eV": 6.44, "direct_absorption_at_589_nm_per_μm": 0, "efficiency_of_an_ideal_solar_cell_0.5_μm_thick_by_direct_absorption_percent": 0.0}, "structure": {"cell": {"a": 4.085, "b": 6.031, "c": 8.227}, "sites": [["Rb", "1a", 0, 0, 0], ["Pb", "2t", 0.5, 0.5, 0.2467], ["Y", "1c", 0, 0, 0.5], ["F", "2o", 0.5, 0.2878, 0], ["F", "2p", 0.5, 0.2025, 0.5], ["F", "4u", 0, 0.2428, 0.2913]], "relaxed_in": "r²SCAN", "starting_structure": "a calculated one from the Alexandria database"}, "ground_state": {"method": "r²SCAN", "program": "dft", "energy_above_hull_meV_per_atom": 38, "magnetic_order": "none"}, "notes_on_the_results": {"notes": ["Every transition is moved up by 0.91 eV, which makes the least direct gap 5.90 eV, as in HSE06. The band gap in HSE06 is 5.69 eV, and without phonons nothing is absorbed between the two.", "The transition across r²SCAN's least direct gap, at the zone-boundary point k = (0, 0.5, 0), is forbidden or nearly so: its Kane energy 2|p|²/m is under 0.01 eV. The first transition at that point whose mean Kane energy is 1 eV or more lies 0.67 eV higher.", "Direct absorption that is under 1 per μm, but can still matter in a thick piece, begins at the least direct gap of 5.90 eV.", "Some polarisation reaches 1 per μm at 6.19 eV, and at 6.41 eV all of them do, a spread of 0.22 eV. By axis, it is first reached at 6.19 eV along a, 6.41 eV along b and 6.35 eV along c.", "Up to 13 eV, the mean ε₂, smoothed by 0.1 eV, has peaks of 2.3 at 7.2 eV, 3.3 at 8.5 eV and 2.8 at 9.9 eV.", "Spin–orbit coupling, which is left out, narrows the least direct gap by 0.36 eV, and may move the onsets by as much."]}, "run_times": {"this_property": ["HSE06 single point with band energies (12 atoms, 45 k-points, bands at 8 k-points): 17 s on 16 vCPUs (Intel Xeon).", "r²SCAN single point with independent-particle optics (12 atoms, 90 k-points, 45-point k-mesh for the optics, 99 bands, k·p interpolation between the k-points): 51 s on 4 vCPUs (Intel Xeon).", "r²SCAN single point with independent-particle optics (12 atoms, 90 k-points, 1 k-point for the optics, 31 empty bands): 21 s on 4 vCPUs (Intel Xeon).", "Together these used 9.3 vCPU-minutes."]}}